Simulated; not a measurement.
{"formula": "SrAgInSn2", "space_group": "I-4m2", "property": "relaxed structure and formation energy", "method": {"name": "r²SCAN", "program": "dft", "known_error": "On alloys and other crystals with few anions or none in our tests, it missed measured formation enthalpies by 0.05 eV per atom and volumes by 1.5% on average. Its competing phases and elements may have used any of our builds. Put on one zero, their energies agreed within 0.13 meV per atom in nine of ten, but about one magnetic run in fifty ended in another state."}, "notes": ["A learned potential took the relaxation's first steps, and DFT finished it. No distortion of lower symmetry was looked for, except any that an order of spins or orbitals brings, so the crystal may be unstable against one.", "The values with spin–orbit coupling rest on a further run, with no atom moved. All the others leave it out.", "The hull is built from a list of measured and predicted phases of these elements, in the same method. Most of those were relaxed by a learned potential and then loosely by DFT, which in a few left the potential's cell as it was.", "In our tests the cohesive energies of 22 transition metals missed by 0.4 eV per atom on average, and a compound carries its elements' errors in proportion.", "The states at the Fermi level are averaged over about 0.1 eV.", "The formation energy is relative to fcc Sr (ferromagnetic in r²SCAN, unlike the real metal; the moments lower that metal by about 8 meV per Sr atom), fcc Ag, tetragonal In and grey Sn.", "Our list of phases has no other structure of this formula, so none was compared.", "r²SCAN puts grey tin, the reference for Sn, about 0.1 eV per atom too far below white tin, the metal (against the real difference in Mehl et al., arXiv:2010.07168). So a metal's formation energy can be about 0.1 eV too high for each Sn atom, as our fit to measured intermetallics also finds, with a wide scatter. That changes its energy above the hull only where elemental Sn is a competing phase."], "values": {"formation_energy_eV_per_atom": -0.335, "energy_above_hull_meV_per_atom": 70, "cohesive_energy_eV_per_atom": 3.05, "band_gap_eV": 0.0, "states_at_fermi_level_per_eV_per_atom": 0.27, "unenhanced_sommerfeld_coefficient_mJ_per_K2_per_mol_of_atoms": 0.64, "density_g_per_cm3": 6.48, "volume_Å3_per_atom": 28.07, "magnetic_order": "none", "formation_energy_with_spin_orbit_eV_per_atom": -0.336, "band_gap_with_spin_orbit_eV": 0.0, "states_at_fermi_level_with_spin_orbit_per_eV_per_atom": 0.27, "dimensions_of_bonding": 3, "is_polar": false, "nearest_neighbours_Å": {"Sn–Sn": 2.82, "Ag–Sn": 2.89, "In–Sn": 2.89, "Sr–Sn": 3.7}, "neighbours": {"Sr": "8 Sn at 3.70 Å, 4 Ag at 3.85 Å and 4 In at 3.85 Å", "Ag": "4 Sn at 2.89 Å, 4 In at 3.42 Å and 4 Sr at 3.85 Å", "In": "4 Sn at 2.89 Å, 4 Ag at 3.42 Å and 4 Sr at 3.85 Å", "Sn": "1 Sn at 2.82 Å, 2 Ag at 2.89 Å, 2 In at 2.89 Å and 4 Sr at 3.70 Å"}, "lowest_mixture_of_other_formulas": [{"formula": "Sr2Ag3InSn4", "space_group": "P-4m2", "share_of_atoms": 0.4, "formation_energy_eV_per_atom": -0.395, "structure_is_from": "Alexandria"}, {"formula": "SrAgIn2Sn", "space_group": "I4mm", "share_of_atoms": 0.4, "formation_energy_eV_per_atom": -0.435, "structure_is_by_analogy": true}, {"formula": "SrSn2", "space_group": "P6_3mc", "share_of_atoms": 0.12, "formation_energy_eV_per_atom": -0.604, "structure_is_by_analogy": true}, {"formula": "Sn", "share_of_atoms": 0.08}], "energy_above_that_mixture_meV_per_atom": 70}, "structure": {"cell": {"a": 4.838, "c": 11.991}, "sites": [["Sr", "2a", 0, 0, 0], ["Ag", "2c", 0, 0.5, 0.25], ["In", "2d", 0, 0.5, 0.75], ["Sn", "4e", 0, 0, 0.3825]], "relaxed_in": "r²SCAN", "before_relaxation": {"source": "a calculated one from the Alexandria database", "space_group": "I-4m2", "cell": {"a": 4.672, "c": 13.065}, "sites": [["Sr", "2a", 0, 0, 0], ["Ag", "2c", 0, 0.5, 0.25], ["In", "2d", 0, 0.5, 0.75], ["Sn", "4e", 0, 0, 0.3877]]}}, "notes_on_the_results": {"notes": ["No moments survive from a start with parallel spins.", "Its electrons could fill whole bands, but these overlap the next by at least 0.80 eV."]}, "run_times": {"relaxation_and_ground_state": ["The learned potential PET-MAD, first guess at the structure, which DFT may not use (5 atoms): 13 s on 4 vCPUs (AMD EPYC).", "r²SCAN single point, 4 runs (5 atoms): from 7 s (200 k-points, light settings) to 15 s (600 k-points) on 4 vCPUs (AMD EPYC), summing to 39 s.", "r²SCAN relaxation (5 atoms, 256 k-points, 7 steps): 17 s on 4 vCPUs (AMD EPYC).", "r²SCAN single point with band energies (5 atoms, 400 k-points, bands at 153 k-points): 30 s on 4 vCPUs (AMD EPYC).", "r²SCAN single point with density of states (5 atoms, 147 k-points, 1,176-point k-mesh for the density of states): 19 s on 4 vCPUs (AMD EPYC).", "r²SCAN+SOC single point with density of states (5 atoms, 147 k-points, 1,176-point k-mesh for the density of states): 17 s on 16 vCPUs (AMD EPYC).", "Together these used 12 vCPU-minutes."]}}